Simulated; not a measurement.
{"formula": "Ba2CaAl2P4", "space_group": "C2/m", "property": "point defect", "of": {"defect": "Li on Ca's site"}, "method": {"name": "DD-RSH-CAM supercell at one k-point, with the atoms held where r²SCAN+rVV10 left them after a search in PBEsol, and corrected for its size", "program": "VASP 6.6.1, with our DFT code for the band gap and the permittivities, and pydefect 0.10.1 for the correction", "known_error": "Four deep acceptors' levels were 0.4 to 1.2 eV deeper than measured."}, "notes": ["Charges from +1 to −1 were calculated, in a supercell of 54 atoms whose images lie 10.7 Å apart. There, at one mean-value k-point, away from Γ, VASP relaxed ten defect structures with PBEsol, and then, with r²SCAN+rVV10, the best at each charge that the defect held. A relaxation stops, often at its first step in the second functional, once it is predicted to gain under 4 meV more in the first or 8 meV in the second, and that gain is counted. One that runs out of steps may have up to 50 meV left. The size correction (after Kumagai and Oba) uses a static permittivity of 14.5 to 17.1 by axis.", "This Li has no valence electron left to give once the defect's charge is −1, so at +1 the further holes are on the host's atoms. Only the nearest neighbours are listed, so longer bonds may be left out."], "caution": "The crystal's structure or ground state is in some doubt; see the notes after the results.", "values": {"host_band_gap_eV": 1.12, "stable_charges": [1, -1], "transition_levels": [{"charges": "+1/-1", "above_valence_band_eV": 0.34, "below_conduction_band_eV": 0.78}]}, "structure": {"cell": {"a": 15.568, "b": 4.015, "c": 7.581, "beta": 109.69}, "sites": [["Ba", "4i", 0.1233, 0, 0.5421], ["Ca", "2a", 0, 0, 0], ["Al", "4i", 0.329, 0, 0.0229], ["P", "4i", 0.2109, 0, 0.1747], ["P", "4i", 0.4723, 0, 0.2469]], "relaxed_in": "r²SCAN+rVV10", "starting_structure": "a calculated one from the Alexandria database"}, "ground_state": {"method": "r²SCAN+rVV10", "program": "our DFT code", "energy_above_hull_meV_per_atom": 6, "magnetic_order": "none"}, "notes_on_the_results": {"notes": ["VASP then ran DD-RSH-CAM on two of the defect's structures and on the perfect cell, with the atoms held. Those are the states that were stable in r²SCAN or might become so, and the hybrid hasn't tested any other charge. The valence-band top is the perfect cell's highest level, moved by r²SCAN's step from its k-point to the true top, and the gap of 1.1 eV is DD-RSH-CAM's by our DFT code. DD-RSH-CAM's share of exact exchange falls from 100% at short range to 12% at long range, which is the inverse of the crystal's electronic permittivity, and is half way between at 0.4 Å.", "As the Fermi level rises through the gap, the defect's charge goes from +1 to −1. (+1/−1) lies 0.34 eV above the valence-band top and 0.78 eV below the conduction-band bottom. It takes more than one electron at once (negative U), and there the charge 0 lies 0.30 eV higher by a hydrogen-like estimate.", "Counting from the valence-band top, the study from r²SCAN+rVV10's energies, in HSE06's gap of 1.0 eV, has (+1/−1) at 0.19 eV. That puts (+1/−1) 0.82 eV below HSE06's conduction-band bottom.", "At a charge of −1, it has 6 P at 2.81 to 3.17 Å and 4 Al at 3.31 to 3.36 Å, where Ca had 6 P at 2.87 to 3.10 Å and 4 Al at 3.38 Å. At a charge of +1, it has 5 P at 2.55 to 2.82 Å and 2 Al at 2.98 Å, where Ca had 6 P at 2.87 to 3.10 Å and 4 Al at 3.38 Å (of which 2 Al are now 3.75 Å away and 1 P is now 3.70 Å away), and lies 0.6 Å off the site, and 2 P atoms have moved 0.9 Å towards the defect's site, and two P have formed a bond of 2.30 Å.", "The remaining notes are on the crystal's structure and ground state.", "At its size, the gap in r²SCAN+rVV10 is typically 20 to 40% too narrow, by our tests, and can be under half the real one."]}, "run_times": {"this_property": ["Our DFT code, r²SCAN DFPT permittivity and Born charges with their ground state (9 atoms, 200 k-points, 945-point k-mesh for the density and further k-points of its own for the field's response): 68 s on 16 vCPUs (AMD EPYC).", "Our DFT code, RPA@r²SCAN dielectric matrix at one q-point with its ground state (9 atoms, 3 k-points, 931 empty bands, 150 eV screening cutoff): 13 s on 16 vCPUs (AMD EPYC).", "Our DFT code, DD-RSH-CAM single point (9 atoms, 80 k-points): 86 s on 16 vCPUs (AMD EPYC).", "Our DFT code, DD-RSH-CAM's screened stand-in single point with band energies (9 atoms, 80 k-points, bands at 3 k-points): 2.2 min on 16 vCPUs (AMD EPYC).", "Our DFT code, r²SCAN single point, 2 runs (9 atoms): 9 s (48 k-points) and 17 s (200 k-points) on 4 vCPUs (AMD EPYC).", "Our DFT code, r²SCAN single point with band energies (9 atoms, 108 k-points, bands at 179 k-points): 9 s on 16 vCPUs (AMD EPYC).", "Our DFT code, r²SCAN single point with band energies, 2 runs (9 atoms, 108 k-points): 12 s (bands at 37 k-points) and 20 s (bands at 32 k-points) on 4 vCPUs (AMD EPYC).", "Our DFT code, HSE06 single point with band energies (9 atoms, 80 k-points, bands at 3 k-points): 2.0 min on 16 vCPUs (AMD EPYC).", "Our DFT code, r²SCAN single point with band energies (9 atoms, 96 k-points, bands at 4 k-points): 12 s on 4 vCPUs (AMD EPYC).", "Our DFT code, r²SCAN DFPT Γ-point phonons, permittivity and Born charges with their ground state (9 atoms, 200 k-points, 945-point k-mesh for the density and further k-points of its own for the field's response): 1.7 min on 16 vCPUs (AMD EPYC).", "pydefect, finite-size charge corrections, 11 runs: 2 to 3 s each on 4 vCPUs (Intel Xeon), summing to 23 s.", "Its runs, timed or not, include those on the perfect crystal, and the semilocal search for the defect's structures."]}}